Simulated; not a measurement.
{"formula": "Sr2GeSe4", "space_group": "Ama2", "property": "point defect", "of": {"defect": "N on Se's site", "site": ["Se", "4b", 0.25, 0.0763, 0.8119]}, "method": {"name": "HSE06 supercell at one k-point, with the atoms held where r²SCAN+rVV10 left them after a search in PBEsol, and corrected for its size", "program": "VASP 6.6.1, with our DFT code for the band gap and the permittivities, and pydefect 0.10.1 for the correction", "known_error": "Only two deep acceptors' levels were checked, which were 0.06 and 0.13 eV deeper than measured."}, "notes": ["Charges from +3 to −1 were calculated, in a supercell of 56 atoms whose images lie 12.7 Å apart. There, at one mean-value k-point, away from Γ, VASP relaxed 20 defect structures with PBEsol, and then, with r²SCAN+rVV10, the best at each charge that the defect held. A relaxation stops, often at its first step in the second functional, once it is predicted to gain under 4 meV more in the first or 8 meV in the second, and that gain is counted. One that runs out of steps may have up to 50 meV left. The size correction (after Kumagai and Oba) uses a static permittivity of 10.8 to 11.2 by axis. Of three sites it is on the one that is lowest at a charge of −1, by 0.39 and 0.68 eV in PBEsol. Its other charges were started only there, and on another site its levels may differ.", "Only the nearest neighbours are listed, so longer bonds may be left out.", "The remaining notes are on the crystal's structure and ground state.", "The gap in r²SCAN+rVV10 is typically 20 to 30% too narrow, by our tests."], "caution": "Some of these results are doubtful; see the notes after them.", "values": {"host_band_gap_eV": 2.7, "stable_charges": [2, 1, 0, -1], "transition_levels": [{"charges": "+2/+1", "above_valence_band_eV": 0.16, "below_conduction_band_eV": 2.55}, {"charges": "+1/0", "above_valence_band_eV": 0.45, "below_conduction_band_eV": 2.25}, {"charges": "0/-1", "above_valence_band_eV": 0.86, "below_conduction_band_eV": 1.84}]}, "structure": {"cell": {"a": 10.277, "b": 10.537, "c": 7.426}, "sites": [["Sr", "4a", 0, 0, 0], ["Sr", "4b", 0.25, 0.1921, 0.4456], ["Ge", "4b", 0.25, 0.2749, 0.9635], ["Se", "4b", 0.25, 0.0763, 0.8119], ["Se", "4b", 0.25, 0.4312, 0.7342], ["Se", "8c", 0.0605, 0.2828, 0.1435]], "relaxed_in": "r²SCAN+rVV10", "starting_structure": "a measured one from the Crystallography Open Database"}, "ground_state": {"method": "r²SCAN+rVV10", "program": "our DFT code", "energy_above_hull_meV_per_atom": 0, "magnetic_order": "none"}, "notes_on_the_results": {"notes": ["VASP then ran HSE06 on four of the defect's structures and on the perfect cell, with the atoms held. Those are the states that were stable in r²SCAN or might become so, and the hybrid hasn't tested any other charge. The valence-band top is the perfect cell's highest level, moved by r²SCAN's step from its k-point to the true top, and the gap of 2.7 eV is HSE06's by our DFT code.", "As the Fermi level rises through the gap, the defect's charge goes from +2 to +1, then 0, then −1. (+2/+1) lies 0.16 eV above the valence-band top and 2.55 eV below the conduction-band bottom. (+1/0) lies 0.45 eV above the valence-band top and 2.25 eV below the conduction-band bottom. (0/−1) lies 0.86 eV above the valence-band top and 1.84 eV below the conduction-band bottom.", "Counting from the valence-band top, the study from r²SCAN+rVV10's energies, in the same gap, has (+2/+1) at 0.15 eV; (+1/0) at 0.32 eV; (0/−1) at 0.84 eV.", "At a charge of −1, it has 1 Ge at 1.81 Å and 3 Sr at 2.49 to 2.56 Å, where Se had 1 Ge at 2.38 Å and 3 Sr at 2.98 to 3.03 Å, and lies 0.4 Å off the site. At a charge of 0, with one unpaired electron and 77% of the atoms' spin on one N, it has 1 Ge at 1.86 Å and 3 Sr at 2.64 to 2.74 Å, where Se had 1 Ge at 2.38 Å and 3 Sr at 2.98 to 3.03 Å, and lies 0.5 Å off the site. At a charge of +1, it has 1 Ge at 1.90 Å, 1 Se at 1.99 Å and 3 Sr at 2.73 to 2.84 Å, where Se had 1 Ge at 2.38 Å and 3 Sr at 2.98 to 3.03 Å, and lies 0.6 Å off the site, and one Se atom has moved 1.1 Å towards the defect's site. At a charge of +2, with one unpaired electron and 63% of the atoms' spin on one N, it has 1 Se at 1.89 Å, 1 Ge at 1.94 Å and 3 Sr at 2.94 to 3.01 Å, where Se had 1 Ge at 2.38 Å and 3 Sr at 2.98 to 3.03 Å, and lies 0.7 Å off the site, and one Se atom has moved 1.2 Å towards the defect's site.", "At a charge of +2, HSE06 leaves a force of 0.8 eV/Å, net of any in the perfect cell, on an atom, so that state might gain up to some tenths of an eV by relaxing.", "That near the valence-band top, and at so high a charge, (+2/+1) may not lie in the gap at all, given the error of the correction for the cell's size.", "HSE06 often makes so wide a gap too narrow, by a few tenths of an eV or, in the widest, by over 2 eV, so levels may lie further from one edge or both than is given, and one just inside the true gap may be missed."]}, "run_times": {"this_property": ["Our DFT code, r²SCAN single point, 2 runs (14 atoms): 21 s (32 k-points) and 46 s (96 k-points) on 4 vCPUs (Intel Xeon Platinum 8488C).", "Our DFT code, r²SCAN single point with band energies (14 atoms, 32 k-points, bands at 54 k-points): 19 s on 16 vCPUs (AMD EPYC).", "Our DFT code, r²SCAN single point with band energies, 2 runs (14 atoms): 19 s (32 k-points, bands at 8 k-points) and 31 s (63 k-points, bands at 4 k-points) on 4 vCPUs (AMD EPYC).", "Our DFT code, HSE06 single point with band energies (14 atoms, 32 k-points, bands at 1 k-point): 2.8 min on 16 vCPUs (AMD EPYC).", "Our DFT code, r²SCAN DFPT Γ-point phonons, permittivity and Born charges with their ground state (14 atoms, 48 k-points, further k-points of its own for the field's response): 1.7 min on 16 vCPUs (AMD EPYC).", "pydefect, finite-size charge corrections, 24 runs: 2 s each on 4 vCPUs, summing to 48 s.", "Its runs, timed or not, include those on the perfect crystal, and the semilocal search for the defect's structures."]}}